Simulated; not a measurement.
{"step": "NbBr5* + H* → NbBr4* + HBr*", "covered_by": "H*, 15 in the cell, or 9.8 a nm²", "face": "NbSi₂(10-12)", "about": "Part of a network of reactions for the thermal atomic layer deposition of NbSi2 on itself. The slab was cut from the crystal at rev-vdW-DF2's lattice (a = 4.810, c = 6.607 Å), and is 7.6 Å thick, with its lowest 52% of atoms held and Si outermost. In rev-vdW-DF2 it had the lowest surface energy, by only 1 to 3%, of 24 endings of 6 low-index faces that aren't polar, each in its smallest cell, at chemical potentials midway between those of the film's equilibria with its two neighbouring solids. In rev-vdW-DF2's tests of this slab with Cl, CO and an adatom, a finer k-mesh than the energies' moved an energy of adsorption by up to 0.006 eV (0.5%), a wider cell (where the site was the same) by 0.01 eV (1.0%), and more held layers by 0.03 eV (2.5%), where the percentages are of those energies' mean size.", "method": "Plane-wave PAW DFT in our DFT code. rev-vdW-DF2 made the structures and vibrations, from starts that learned potentials proposed, and r²SCAN+rVV10, optB88-vdW and RPBE are single points on those structures. optB88-vdW is close kin to rev-vdW-DF2, so their agreement shows little. RPBE has no dispersion, so it binds large fragments too weakly, to the slab and to each other. A star marks what is adsorbed. Energies are electronic, with no zero-point energy unless they say so. PET-MAD ran with D3 dispersion. The slab is Nb27Si60, with its lowest 45 atoms held, in a cell of 1.53 nm² by 25 Å, with a dipole correction. Its k-mesh is 2×2 shifted for structures and 3×3 shifted for energies, which are extrapolated from a Gaussian smearing of 0.2 eV. Each energy had a search for lower electronic states. rev-vdW-DF2's also tested for a magnet, and the other methods have spin only where it found one. In a bond or a structure the slab's atoms are marked (s) and the layer's (l), and z is from the slab's highest atom under the layer alone. Atoms count as bonded within 1.22 times the sum of their covalent radii plus 0.1 Å, and hollows of different stacking aren't told apart. Wavenumbers are with the slab held still, so by the reduced mass the stretch of a bond to one of its atoms is too low, by up to about half where that atom is much the lighter. The layer is held still too, so the stretch of a heavy atom's bond to one of its light atoms can be several times too low. The layer's copies are spectators, and whatever the equation names is added to them. Every structure has that same count, which stay whole on the slab but are arranged anew, and its energy is taken against the layer alone, as its own search arranged it, which needn't be the lowest way. What is added can squeeze the spectators into the rest of a small cell, which can cost more than on a wide face at this coverage. Only a metal atom that is added, bare or in a complex, may bond to spectators, and not if one of its ligands is their like. Any other bond to one counts as another species, and so as another step. Whether such a layer would form, or last at a process's temperature, isn't tested here. Each reactant and product is at its lowest found, in a cell of its own with the whole layer. But NbBr5* was sought by landing the free molecule, so a lower form may lie behind a barrier. A path may pass through such a form, and the values still count from the given one.", "the_layer_alone_in_rev-vdW-DF2": {"copies_by_their_bonds": {"H to 1 Nb and 1 Si": 12, "H to 1 Si": 3}}, "search": "The learned potential PET-MAD began 18 scans and 40 guesses with the bonds half made, tried tops in 80 further arrangements of the spectators, and refined the lowest. DFT tried 3 of its lowest paths, and a lower one may exist. Moves between sites, of the spectators too, are taken to be faster than the step.", "known_errors": ["Against 15 barriers of small molecules on Ru, Rh, Ir and NiAl, derived from measurements (three are those of functionals that match molecular beams, one of them RPBE), the mean absolute error was 0.41 eV (46% of the mean size) in rev-vdW-DF2, 0.50 (55%) in r²SCAN+rVV10, 0.35 (39%) in optB88-vdW and 0.16 (18%) in RPBE. On average rev-vdW-DF2 put the 7 from the gas 0.56 eV (77%) too low, the 5 splittings on the surface 0.29 eV (31%) too low and the 3 recombinations 0.28 eV (22%) too high. In rev-vdW-DF2, 29 differences between them of over 0.2 eV (0.87 on average) were 58% off, and 86% had the right sign. So rev-vdW-DF2 missed our pass mark (0.2 eV and 25%, with differences under 50% off and 85% right in sign). RPBE met it. Trends between faces are barely tested. No measured case had a halogen, a precursor or a large ligand, or was on Mo or a silicide.", "In all 26 whole reactions that were checked against tabulated enthalpies (of metal halides, carbonyls and RuO₄), all four methods put the way from the gaseous precursor to the film too far uphill, by a mean 1.6 to 1.9 eV a molecule (47% to 57% of the mean size). Their spread doesn't show this error, and how it's shared among the steps is unknown.", "That check is of clean faces. Among spectators only two values were checked, water's binding among O on Ru and CO's barrier to burning among O on Rh (with 0.44 of a layer, against the measured 0.5), and the mean absolute error was 0.18 eV (20% of the mean size) in rev-vdW-DF2, 0.33 (37%) in r²SCAN+rVV10, 0.18 (21%) in optB88-vdW and 0.27 (30%) in RPBE. These are too few for a pass.", "A lower arrangement may exist. A fragment that is no step's reactant has seldom had such a start.", "Of 161 random states and tops on covered faces, a search twice as long from another seed found one lower by over 0.1 eV for 29 (18%), by 1.12 eV at most, and only a higher one for 25. It found one for 1 of the 2 that had none.", "In 14 random cases with no spin in the narrower cells, VASP's r²SCAN+rVV10 gave the saddles' heights over their two ends within 0.008 eV of this program's on average (1.0% of their mean size), and 0.04 eV at worst."], "outcome": "The top is a saddle that was converged on DFT's forces, with a negative curvature along its mode. DFT relaxations from its two sides gave the structures before and after it. Those could stop at 0.05 eV/Å, so either may be a shelf and no true minimum.", "top_above_the_reactants_eV": {"covered": {"r²SCAN+rVV10": 1.82, "optB88-vdW": 1.69, "RPBE": 1.57}}, "rates": {"about": "By transition-state theory, at kT/h over the highest in free energy of the top and the two sides, with no tunnelling, diffusion or count of equivalent paths. Where two fragments meet, a constant is per site, and is to be multiplied by both coverages. The adsorbate's atoms vibrate harmonically on a rigid slab, with imaginary modes and those under 50 cm⁻¹ raised to that, which understates the entropy of what is loosely bound. They leave out the layer's own vibrations and the entropy of its arrangements. The products apart have no energy here, so no rise to them is counted.", "°C": [200, 300, 400], "forward": {"rev-vdW-DF2_zero_point_change_to_the_top_eV": -0.03, "rev-vdW-DF2_prefactor_over_the_top_at_300_°C_per_s": "8.0e+13", "log10_rate_constant_per_s": {"rev-vdW-DF2": [-4.9, -1.5, 0.8], "r²SCAN+rVV10": [-5.2, -1.8, 0.6], "optB88-vdW": [-3.9, -0.7, 1.5], "RPBE": [-2.6, 0.4, 2.5], "range": [2.6, 2.2, 1.9], "range_without_RPBE": [1.3, 1.1, 0.9]}}}, "in_rev-vdW-DF2": {"apart": {"NbBr5*": "Nb to 2 Nb and 5 Si; Br to 1 Si (×2); Br to 1 Nb (×2)", "H*": "H to 1 Nb and 1 Si"}, "along_the_path": {"before": {"eV_against_the_top_on_the_structures_mesh": -0.87, "parting_Nb1–Br3_Å": 2.48, "forming_Br3–H7_Å": 2.88, "bonded": "Nb to 1 Nb and 1 Si; Br to 1 Si (×2); H to 1 Si; Nb to a spectator's H"}, "top": {"eV_against_the_top_on_the_structures_mesh": 0.0, "parting_Nb1–Br3_Å": 2.96, "forming_Br3–H7_Å": 1.47, "bonded": "Nb to 1 Nb and 1 Si; Br to 1 Si; Nb to a spectator's H"}, "after": {"eV_against_the_top_on_the_structures_mesh": -0.65, "parting_Nb1–Br3_Å": 5.09, "forming_Br3–H7_Å": 1.47, "bonded": "Nb to 1 Nb and 3 Si; Br to 1 Si (×2); Nb to a spectator's H"}}, "at_the_top": {"bonds_to_the_slab_Å": {"Nb1–Si(s)": [2.65], "Nb1–Nb(s)": [3.37], "Br4–Si(s)": [2.51]}, "own_bonds_Å": {"Nb1–Br2": 2.57, "Nb1–Br3": 2.96, "Nb1–Br4": 2.69, "Nb1–Br5": 2.53, "Nb1–Br6": 2.57, "Br3–H7": 1.47}, "bader_charge_e": -0.24, "bader_charges_e": {"Nb1": 1.68, "Br2": -0.47, "Br3": -0.12, "Br4": -0.49, "Br5": -0.48, "Br6": -0.5, "H7": 0.13}, "work_function_eV": {"the_layer_alone": 4.55, "with_it": 5.13}, "moment_of_the_cell_μB": 0.46, "wavenumbers_cm-1": "19 29 33 46 56 59 66 80 84 91 95 110 115 137 159 163 193 234 253 446 2146", "to_the_nearest_spectators_Å": ["Nb1–H(l) 1.85", "H7–H(l) 2.37", "Br6–H(l) 2.88"], "structure_Å": "Nb1 0.00 0.00 2.19; Br2 -0.36 -2.54 2.12; Br3 2.74 -0.97 2.79; Br4 -2.69 0.13 2.36; Br5 -0.08 -0.10 4.72; Br6 1.29 2.22 2.38; H7 3.12 -1.38 1.44; Nb(s) -0.71 1.08 -0.93; Si(s) 0.91 -0.79 -0.18; Si(s) -2.96 -0.18 -0.12; H(l) -0.71 1.19 0.97; H(l) 4.28 -1.86 -0.57; H(l) 1.21 4.47 0.60"}}, "notes": ["The clean face's top is no saddle."], "doubts": ["Some of these results are doubtful; see the notes after them."], "notes_on_the_results": {"doubts": ["NbBr5*, with the layer, moves an atom of the slab by about 1.34 Å, so it doesn't simply lie on the face as that was cut.", "On PET-MAD 8 of 56 starts of NbBr5* broke up, so it may split where it reaches the slab, as most of those starts put it in a ready hole in the layer. Its state is only the lowest that stayed whole.", "In rev-vdW-DF2 1 of 5 starts of NbBr5* on the clean face didn't stay as they were. The lowest of those became NbBr3* + 2 Br*, 0.40 eV below the given state, which may be short-lived.", "On PET-MAD 44 of 112 starts of NbBr5* on the clean face broke up, so it may split as it lands. Its state is only the lowest that stayed whole.", "On a rigid slab the saddle has no imaginary mode, so its lowest one is left out of the rates."]}, "run_times": ["a search for a fragment's layers with the learned potential PET-MAD (123 atoms): 2,771 s on 16 vCPUs (AMD EPYC).", "anneals by molecular dynamics, and relaxations with a learned potential, and not DFT (102 atoms): 114 s on one shared H100.", "relaxations with a learned potential, and not DFT (102 atoms): 1 s on one shared H100.", "rev-vdW-DF2 relaxation of a slab in our DFT code, 5 runs (102 atoms): 50 to 149 s each on 16 vCPUs (AMD EPYC, Intel Xeon).", "rev-vdW-DF2 single point on a slab in our DFT code, with a search for lower electronic states, 4 runs (102 to 109 atoms): 20 to 730 s each on 16 vCPUs (AMD EPYC, Intel Xeon).", "a search for a fragment's poses with the learned potential PET-MAD (93 atoms): 1,424 s on 16 vCPUs (Intel Xeon).", "a search for a step's saddles with the learned potential PET-MAD, 2 runs (94 to 109 atoms): 3,370 to 4,044 s each on 16 vCPUs (AMD EPYC, Intel Xeon).", "a search for a fragment's poses among spectators with the learned potential PET-MAD (108 atoms): 980 s on 16 vCPUs (Intel Xeon).", "rev-vdW-DF2 search for a saddle and its ends in our DFT code, with the learned potential PET-MAD choosing the steps (109 atoms): 4,360 s on 16 vCPUs (Intel Xeon).", "r²SCAN+rVV10 single point on a slab in our DFT code, with a search for lower electronic states (102 atoms): 203 s on 16 vCPUs (AMD EPYC).", "optB88-vdW single point on a slab in our DFT code, with a search for lower electronic states (102 atoms): 44 s on 16 vCPUs (AMD EPYC).", "RPBE single point on a slab in our DFT code, with a search for lower electronic states (102 atoms): 34 s on 16 vCPUs (AMD EPYC).", "r²SCAN+rVV10 single point on a slab in our DFT code, with a search for lower electronic states (109 atoms): 195 s on 32 vCPUs (AMD EPYC).", "optB88-vdW single point on a slab in our DFT code, with a search for lower electronic states (109 atoms): 221 s on 32 vCPUs (AMD EPYC).", "RPBE single point on a slab in our DFT code, with a search for lower electronic states (109 atoms): 137 s on 32 vCPUs (Intel Xeon).", "rev-vdW-DF2 force constants of an adsorbate by finite differences in our DFT code, 2 runs (109 atoms): 336 to 491 s each on 16 vCPUs (Intel Xeon)."]}